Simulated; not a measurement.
{"formula": "Tl2CdMnBr6", "space_group": "R-3", "property": "band gap", "method": {"name": "HSE06, without phonons or spin–orbit coupling, but for the values that name the coupling", "program": "dft", "known_error": "In our tests on 44 magnetic insulators of 3d metals, HSE06 missed the measured gap, mostly an edge of absorption, by 0.7 eV on average, and was usually too wide."}, "notes": ["Whether the gap is direct is judged in the zone of the magnetic cell, which is twice as large as the crystal's primitive cell and folds its bands.", "Excitations within a partly filled d shell can absorb light far below this gap.", "That is with the moments along c, and is only an estimate, since a magnet's band edges may be other states in the two methods.", "The remaining notes are on the crystal's structure and ground state.", "r²SCAN+U+rVV10 can choose the wrong magnetic order, or give one to a crystal that really has none."], "structure": {"cell": {"a": 7.608, "c": 17.936}, "sites": [["Tl", "6c", 0, 0, 0.2531], ["Cd", "3a", 0, 0, 0], ["Mn", "3b", 0, 0, 0.5], ["Br", "18f", 0.007, 0.4345, 0.2495]], "relaxed_in": "r²SCAN+U+rVV10 (U = 1.7 eV on Mn)", "starting_structure": "a calculated one from the Alexandria database"}, "values": {"band_gap_eV": 3.01, "gap_type": "direct", "least_direct_gap_eV": 3.01, "band_gap_with_spin_orbit_eV": 2.99, "sizes_of_the_largest_moments_within_atomic_spheres_μB": {"Mn": 4.53}}, "ground_state": {"method": "r²SCAN+U+rVV10", "program": "dft", "energy_above_hull_meV_per_atom": 51, "band_gap_eV": 2.45, "band_gap_with_spin_orbit_eV": 2.43, "magnetic_order": "antiferromagnetic"}, "notes_on_the_results": {"notes": ["The gap with spin–orbit coupling is HSE06's, less the 0.02 eV that the coupling takes from the gap in r²SCAN+U+rVV10 on this structure."]}, "run_times": {"this_property": ["HSE06 single point with band energies (20 atoms, 12 k-points, bands at 7 k-points, spin-polarised): 79 s on 32 vCPUs (Intel Xeon)."]}}